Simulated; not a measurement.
{"formula": "Ta4VSi3", "space_group": "I4/mcm", "property": "orbital make-up of the electronic states", "method": {"name": "r²SCAN, with Löwdin's projections of the states", "program": "our DFT code", "known_error": "In our tests on 61 crystals, our DFT code and VASP agreed within 0.05 eV on a centre and 1 point on a share nine times in ten, but another choice of orbitals often changes a share by 10 to 60% of itself, and typically moves a centre by 0.1 eV, or by 0.3 for an early metal's d and 0.7 for a metal's p."}, "notes": ["Our DFT code projects the states on free atoms' orbitals, made orthogonal by Löwdin's method, and our own script averages over energy, so counts and shares are approximate.", "A shell's centre is the mean energy of the middle 80% of its filled states, over all its element's atoms, and its marks are the means around their 10% and 90% points. Its count includes its share of the bonds, so a formally empty shell has one too.", "Energies are from the Fermi level, and states are counted down to −17 eV. A shell may have gaps between its marks, so its centre is a mean and needn't be a level. Weight in a distant band can pull a mark far out, and the centre too.", "Densities of states are of both spins, and are converged to about 5%, except beside narrow peaks and in dips. Those at the Fermi level are averaged over about 0.1 eV, so beside a steep edge they take in its tail.", "The rest of the states lies in shells that aren't named, such as most elements' outer s, or in no orbital, as between the atoms. Most metals' empty p shells aren't projected on, so their neighbours' counts and shares take in part of that weight.", "These states are calculated without spin–orbit coupling, which would split Ta 5d."], "values": {"filled_shells": {"Ta 5d": {"electrons_per_atom": 4.2, "centre_eV": -2.71, "lower_mark_eV": -6.6, "upper_mark_eV": -0.6}, "V 3d": {"electrons_per_atom": 4.0, "centre_eV": -1.81, "lower_mark_eV": -4.2, "upper_mark_eV": -0.4}, "Si 3p": {"electrons_per_atom": 2.9, "centre_eV": -4.08, "lower_mark_eV": -7.1, "upper_mark_eV": -2.0}}, "states_at_the_fermi_level_per_eV_per_atom": 0.42, "mean_states_per_eV_per_atom_in_ranges_from_the_fermi_level": {"−1.5 to 0 eV": 0.59, "−0.3 to 0 eV": 0.5, "0 to 0.3 eV": 0.51, "0 to 1.5 eV": 0.51}, "shares_at_the_fermi_level_percent": {"Ta 5d": 62, "V 3d": 19, "Si 3p": 9, "the rest": 10}, "states_at_the_fermi_level_per_eV_per_atom_of_its_element": {"Ta 5d": 0.52, "V 3d": 0.64, "Si 3p": 0.1}}, "structure": {"cell": {"a": 9.902, "c": 4.938}, "sites": [["Ta", "16k", 0.0782, 0.22, 0], ["V", "4b", 0, 0.5, 0.25], ["Si", "4a", 0, 0, 0.25], ["Si", "8h", 0.1581, 0.6581, 0]], "relaxed_in": "r²SCAN", "starting_structure": "a calculated one, made by putting other elements into a structure from the Materials Project or the Crystallography Open Database and relaxing it with the learned potential PET-OMat"}, "ground_state": {"method": "r²SCAN", "program": "our DFT code", "energy_above_hull_meV_per_atom": 43, "magnetic_order": "none"}, "notes_on_the_results": {"notes": ["Within 1.5 eV of the Fermi level the density of states, per eV and atom and averaged over about 0.1 eV, is highest (1.01) at the lower end of that range. Within 1.5 eV of the Fermi level it is lowest (0.37) at +1.05 eV.", "The remaining notes are on the crystal's structure and ground state.", "The crystal lies 43 meV per atom above another structure of this formula, one from our own calculations in space group I4/mcm too but with its atoms arranged differently."]}, "run_times": {"this_property": ["Our DFT code, r²SCAN single point with density of states (16 atoms, 8×8×8 k-mesh, 15×15×15 k-mesh for the density of states): 46 s on 16 vCPUs (AMD EPYC)."]}}